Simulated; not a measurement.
{"formula": "Y5RuIn4", "space_group": "P4/mmm", "property": "orbital make-up of the electronic states", "method": {"name": "r²SCAN, with Löwdin's projections of the states", "program": "our DFT code", "known_error": "In our tests on 61 crystals, our DFT code and VASP agreed within 0.05 eV on a centre and 1 point on a share nine times in ten, but another choice of orbitals often changes a share by 10 to 60% of itself, and typically moves a centre by 0.1 eV, or by 0.3 for an early metal's d and 0.7 for a metal's p."}, "notes": ["Our DFT code projects the states on free atoms' orbitals, made orthogonal by Löwdin's method, and our own script averages over energy, so counts and shares are approximate.", "A shell's centre is the mean energy of the middle 80% of its filled states, over all its element's atoms, and its marks are the means around their 10% and 90% points. Its count includes its share of the bonds, so a formally empty shell has one too.", "Energies are from the Fermi level, and states are counted down to −12 eV, or −17 for Y 4d, In 5s and In 5p. A shell may have gaps between its marks, so its centre is a mean and needn't be a level. Weight in a distant band can pull a mark far out, and the centre too.", "Densities of states are of both spins, and are converged to about 5%, except beside narrow peaks and in dips. Those at the Fermi level are averaged over about 0.1 eV, so beside a steep edge they take in its tail.", "The rest of the states lies in shells that aren't named, such as most elements' outer s, or in no orbital, as between the atoms. Most metals' empty p shells aren't projected on, so their neighbours' counts and shares take in part of that weight.", "The d shell of Y is wide enough to take in part of the neighbours' states, so its weight in the filled states and at the Fermi level can be too high.", "These states are calculated without spin–orbit coupling, which would split In 5p."], "caution": "The crystal's structure or ground state is in some doubt; see the notes after the results.", "structure": {"cell": {"a": 3.501, "c": 20.464}, "sites": [["Y", "1a", 0, 0, 0], ["Y", "2g", 0, 0, 0.21], ["Y", "2g", 0, 0, 0.4205], ["Ru", "1d", 0.5, 0.5, 0.5], ["In", "2h", 0.5, 0.5, 0.1048], ["In", "2h", 0.5, 0.5, 0.3131]], "relaxed_in": "r²SCAN", "starting_structure": "a calculated one from the Alexandria database"}, "values": {"filled_shells": {"Y 4d": {"electrons_per_atom": 2.1, "centre_eV": -1.91, "lower_mark_eV": -5.1, "upper_mark_eV": -0.4}, "Ru 4d": {"electrons_per_atom": 7.5, "centre_eV": -1.84, "lower_mark_eV": -2.8, "upper_mark_eV": -1.0}, "In 5s": {"electrons_per_atom": 1.2, "centre_eV": -5.8, "lower_mark_eV": -7.4, "upper_mark_eV": -3.1}, "In 5p": {"electrons_per_atom": 2.2, "centre_eV": -2.15, "lower_mark_eV": -5.4, "upper_mark_eV": -0.6}}, "states_at_the_fermi_level_per_eV_per_atom": 0.45, "mean_states_per_eV_per_atom_in_ranges_from_the_fermi_level": {"−1.5 to 0 eV": 0.68, "−0.3 to 0 eV": 0.44, "0 to 0.3 eV": 0.47, "0 to 1.5 eV": 0.68}, "shares_at_the_fermi_level_percent": {"Y 4d": 54, "In 5p": 25, "Ru 4d": 13, "In 5s": 4, "the rest": 5}, "states_at_the_fermi_level_per_eV_per_atom_of_its_element": {"Y 4d": 0.48, "Ru 4d": 0.56, "In 5s": 0.04, "In 5p": 0.28}}, "ground_state": {"method": "r²SCAN", "program": "our DFT code", "energy_above_hull_meV_per_atom": 19, "magnetic_order": "antiferromagnetic"}, "notes_on_the_results": {"notes": ["Within 1.5 eV of the Fermi level the density of states, per eV and atom and averaged over about 0.1 eV, is highest (0.97) at −1.10 eV. It stays above half of that from −2.98 to −0.33 eV, which reaches beyond those 1.5 eV. Within 1.5 eV of the Fermi level it is lowest (0.43) at −0.20 eV.", "The remaining notes are on the crystal's structure and ground state.", "DFT often gives a metal weak moments that the real one lacks, so this one's may not be real."]}, "run_times": {"this_property": ["Our DFT code, r²SCAN single point with density of states (20 atoms, 300 k-points, 1,083-point k-mesh for the density of states, spin-polarised): 2.0 min on 16 vCPUs (AMD EPYC)."]}}